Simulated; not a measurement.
{"step": "Mo(N(CH3)2)4* → Mo(N(CH3)2)3* + N(CH3)2*", "covered_by": "O*, 22 in the cell, or 13.2 a nm²", "face": "Mo(321)", "about": "Part of a network of reactions for the thermal atomic layer deposition of Mo on itself. The slab was cut from the crystal at rev-vdW-DF2's lattice (a = 3.149 Å), and is 8.2 Å thick, with its lowest 45% of atoms held. It has narrow (110) terraces, between close-packed steps. In rev-vdW-DF2's tests of this slab with Cl, CO and an adatom, a finer k-mesh than the energies' moved an energy of adsorption by up to 0.02 eV (0.9%), a wider cell (where the site was the same) by 0.010 eV (0.5%), and more held layers by 0.007 eV (0.4%), where the percentages are of those energies' mean size.", "method": "Plane-wave PAW DFT in our DFT code. rev-vdW-DF2 made the structures and vibrations, from starts that learned potentials proposed, and r²SCAN+rVV10, optB88-vdW and RPBE are single points on those structures. optB88-vdW is close kin to rev-vdW-DF2, so their agreement shows little. RPBE has no dispersion, so it binds large fragments too weakly, to the slab and to each other. A star marks what is adsorbed. Energies are electronic, with no zero-point energy unless they say so. PET-MAD ran with D3 dispersion. The slab is Mo99, with its lowest 45 atoms held, in a cell of 1.67 nm² by 27.5 Å, with a dipole correction. Its k-mesh is 2×2 shifted for structures and 2×2 shifted for energies, which are extrapolated from a Gaussian smearing of 0.2 eV. Each energy had a search for lower electronic states. rev-vdW-DF2's also tested for a magnet, and the other methods have spin only where it found one. In a bond or a structure the slab's atoms are marked (s) and the layer's (l), and z is from the slab's highest atom under the layer alone. Atoms count as bonded within 1.22 times the sum of their covalent radii plus 0.1 Å, and hollows of different stacking aren't told apart. Wavenumbers are with the slab held still, so by the reduced mass the stretch of a bond to one of its atoms is too low, by up to about half where that atom is much the lighter. The layer is held still too, so the stretch of a heavy atom's bond to one of its light atoms can be several times too low. The layer's copies are spectators, and whatever the equation names is added to them. Every structure has that same count, which stay whole on the slab but are arranged anew, and its energy is taken against the layer alone, as its own search arranged it, which needn't be the lowest way. What is added can squeeze the spectators into the rest of a small cell, which can cost more than on a wide face at this coverage. Only a metal atom that is added, bare or in a complex, may bond to spectators, and not if one of its ligands is their like. Any other bond to one counts as another species, and so as another step. Whether such a layer would form, or last at a process's temperature, isn't tested here. Each reactant and product is at its lowest found, in a cell of its own with the whole layer. But Mo(N(CH3)2)4* was sought by landing the free molecule, so a lower form may lie behind a barrier. A path may pass through such a form, and the values still count from the given one.", "the_layer_alone_in_rev-vdW-DF2": {"copies_by_their_bonds": {"O to 3 Mo": 9, "O to 4 Mo": 7, "O to 2 Mo": 6}}, "search": "The learned potential PET-MAD began 18 scans and 40 guesses with the bonds half made, tried tops in 96 further arrangements of the spectators, and refined the lowest. DFT tried 2 of its lowest paths, and a lower one may exist. Moves between sites, of the spectators too, are taken to be faster than the step.", "known_errors": ["Against 15 barriers of small molecules on Ru, Rh, Ir and NiAl, derived from measurements (three are those of functionals that match molecular beams, one of them RPBE), the mean absolute error was 0.41 eV (46% of the mean size) in rev-vdW-DF2, 0.50 (55%) in r²SCAN+rVV10, 0.35 (39%) in optB88-vdW and 0.16 (18%) in RPBE. On average rev-vdW-DF2 put the 7 from the gas 0.56 eV (77%) too low, the 5 splittings on the surface 0.29 eV (31%) too low and the 3 recombinations 0.28 eV (22%) too high. In rev-vdW-DF2, 29 differences between them of over 0.2 eV (0.87 on average) were 58% off, and 86% had the right sign. So rev-vdW-DF2 missed our pass mark (0.2 eV and 25%, with differences under 50% off and 85% right in sign). RPBE met it. Trends between faces are barely tested. No measured case had a halogen, a precursor or a large ligand, or was on Mo or a silicide.", "In all 26 whole reactions that were checked against tabulated enthalpies (of metal halides, carbonyls and RuO₄), all four methods put the way from the gaseous precursor to the film too far uphill, by a mean 1.6 to 1.9 eV a molecule (47% to 57% of the mean size). Their spread doesn't show this error, and how it's shared among the steps is unknown.", "That check is of clean faces. Among spectators only two values were checked, water's binding among O on Ru and CO's barrier to burning among O on Rh (with 0.44 of a layer, against the measured 0.5), and the mean absolute error was 0.18 eV (20% of the mean size) in rev-vdW-DF2, 0.33 (37%) in r²SCAN+rVV10, 0.18 (21%) in optB88-vdW and 0.27 (30%) in RPBE. These are too few for a pass.", "A lower arrangement may exist. A fragment that is no step's reactant has seldom had such a start.", "Of 161 random states and tops on covered faces, a search twice as long from another seed found one lower by over 0.1 eV for 29 (18%), by 1.12 eV at most, and only a higher one for 25. It found one for 1 of the 2 that had none.", "In 14 random cases with no spin in the narrower cells, VASP's r²SCAN+rVV10 gave the saddles' heights over their two ends within 0.008 eV of this program's on average (1.0% of their mean size), and 0.04 eV at worst."], "outcome": "The top is a saddle that was converged on DFT's forces, with a negative curvature along its mode. DFT relaxations from its two sides gave the structures before and after it. Those could stop at 0.05 eV/Å, so either may be a shelf and no true minimum.", "top_above_the_reactants_eV": {"covered": {"rev-vdW-DF2": 0.03, "r²SCAN+rVV10": 0.06, "optB88-vdW": 0.02, "RPBE": 0.01, "range": "0.05 eV, of values near zero (0.04 eV without RPBE)"}}, "top_above_the_free_molecule_eV": {"covered": {"r²SCAN+rVV10": -4.87, "optB88-vdW": -4.54, "RPBE": -0.27, "signs": "agree"}}, "top_above_the_products_eV": {"covered": {"rev-vdW-DF2": 2.15, "r²SCAN+rVV10": 2.08, "optB88-vdW": 2.18, "RPBE": 2.71, "range": "0.63 eV, 28% of their mean size (0.10 eV without RPBE)"}}, "reaction_energy_eV": {"covered": {"rev-vdW-DF2": -2.13, "r²SCAN+rVV10": -2.02, "optB88-vdW": -2.16, "RPBE": -2.69, "range": "0.67 eV, 30% of their mean size (0.14 eV without RPBE)", "signs": "agree"}, "clean": {"rev-vdW-DF2": -2.25, "r²SCAN+rVV10": -2.41, "optB88-vdW": -2.2, "RPBE": -2.38}}, "entrance": "PET-MAD pressed the molecule through the layer onto the slab and lifted it off in several ways, and DFT relaxed only the highest point of the lowest one or two, with the height of its centre held and springs that keep its bonds from stretching far, which can raise it. A point whose layer then moved by over 0.8 Å is passed over, so the easiest way in may be lower. It lay 3.7 Å from the slab, and at -2.40 eV against the free molecule in rev-vdW-DF2. So no clear barrier over the gas was seen, but the potential may hide one further in.", "rates": {"about": "By transition-state theory, at kT/h over the highest in free energy of the top and the two sides, with no tunnelling, diffusion or count of equivalent paths. Where two fragments meet, a constant is per site, and is to be multiplied by both coverages. The adsorbate's atoms vibrate harmonically on a rigid slab, with imaginary modes and those under 50 cm⁻¹ raised to that, which understates the entropy of what is loosely bound. They leave out the layer's own vibrations and the entropy of its arrangements.", "°C": [200, 300, 400], "forward": {"rev-vdW-DF2_zero_point_change_to_the_top_eV": -0.03, "rev-vdW-DF2_prefactor_over_the_top_at_300_°C_per_s": "3.6e+12", "log10_rate_constant_per_s": {"rev-vdW-DF2": [12.6, 12.6, 12.6], "r²SCAN+rVV10": [12.2, 12.3, 12.4], "optB88-vdW": [12.6, 12.6, 12.6], "RPBE": [12.7, 12.7, 12.7], "range": [0.5, 0.4, 0.3], "range_without_RPBE": [0.4, 0.3, 0.2]}}, "backward": {"rev-vdW-DF2_zero_point_change_to_the_top_eV": 0.1, "rev-vdW-DF2_prefactor_over_the_top_at_300_°C_per_s": "1.3e+10", "log10_rate_constant_per_s": {"rev-vdW-DF2": [-13.8, -9.7, -6.8], "r²SCAN+rVV10": [-13.0, -9.0, -6.3], "optB88-vdW": [-14.1, -10.0, -7.1], "RPBE": [-19.7, -14.6, -11.0], "range": [6.7, 5.6, 4.7], "range_without_RPBE": [1.1, 1.0, 0.8]}}, "from_the_gas": {"about": "Of an ideal gas that is trapped at every collision, and then either leaves or takes this step, on 15 sites a nm². It assumes a free way to where the path begins, which may be a ready hole in the layer, so the real chance may be orders of magnitude lower.", "collisions_per_site_and_s_at_10_Pa": [4900.0, 4400.0, 4100.0], "log10_chance_per_collision_if_the_way_in_is_free": {"rev-vdW-DF2": [0.0, 0.0, 0.0], "r²SCAN+rVV10": [0.0, 0.0, 0.0], "optB88-vdW": [0.0, 0.0, 0.0], "RPBE": [-10.2, -10.2, -10.3], "range": [10.2, 10.2, 10.3], "range_without_RPBE": [0.0, 0.0, 0.0]}}}, "in_rev-vdW-DF2": {"apart": {"Mo(N(CH3)2)4*": "Mo to 3 Mo; N to 1 Mo (×3); Mo to a spectator's O", "Mo(N(CH3)2)3*": "Mo to 2 Mo; N to 1 Mo; Mo to a spectator's O", "N(CH3)2*": "N to 2 Mo"}, "along_the_path": {"before": {"eV_against_the_top_on_the_structures_mesh": -0.07, "parting_Mo1–N33_Å": 2.22, "bonded": "Mo to 3 Mo; N to 1 Mo (×3); Mo to a spectator's O"}, "top": {"eV_against_the_top_on_the_structures_mesh": 0.0, "parting_Mo1–N33_Å": 2.56, "bonded": "Mo to 3 Mo; N to 1 Mo (×3); Mo to a spectator's O"}, "after": {"eV_against_the_top_on_the_structures_mesh": -0.47, "parting_Mo1–N33_Å": 3.42, "bonded": "Mo to 3 Mo; N to 1 Mo (×2); N to 2 Mo; Mo to a spectator's O"}}, "at_the_top": {"bonds_to_the_slab_Å": {"Mo1–Mo(s)": [2.64, 2.76, 3.11], "N6–Mo(s)": [2.42], "N15–Mo(s)": [2.13], "N33–Mo(s)": [2.23]}, "own_bonds_Å": {"Mo1–N6": 2.08, "C2–N6": 1.49, "N6–C7": 1.48, "Mo1–N15": 2.17, "C11–N15": 1.48, "N15–C16": 1.48, "Mo1–N24": 1.99, "C20–N24": 1.47, "N24–C25": 1.45, "Mo1–N33": 2.56, "C29–N33": 1.48, "N33–C34": 1.49}, "bader_charge_e": 0.32, "bader_charges_e": {"Mo1": 1.54, "C2": 0.26, "N6": -1.05, "C7": 0.28, "C11": 0.29, "N15": -1.06, "C16": 0.29, "C20": 0.31, "N24": -1.03, "C25": 0.34, "C29": 0.29, "N33": -1.07, "C34": 0.27}, "work_function_eV": {"the_layer_alone": 6.22, "with_it": 4.29}, "wavenumbers_cm-1": "131i 68 76 99 111 117 131 147 153 173 182 186 203 206 222 232 239 247 253 262 268 281 290 295 303 314 322 330 344 363 378 384 420 450 487 498 519 530 557 865 869 885 910 981 986 994 1017 1046 1049 1055 1067 1082 1087 1094 1098 1106 1108 1111 1123 1183 1190 1192 1217 1373 1378 1379 1381 1400 1402 1403 1408 1416 1419 1421 1425 1427 1429 1436 1437 1442 1446 1452 1453 1460 1463 1464 1473 2885 2893 2905 2907 2920 2926 2930 2937 2941 2956 2965 2974 2978 2984 2995 3016 3036 3049 3049 3051 3076 3085 3097 3133", "to_the_nearest_spectators_Å": ["Mo1–O(l) 2.06", "H10–O(l) 2.10", "H35–O(l) 2.19"], "structure_Å": "Mo1 0.00 0.00 1.89; C2 1.53 -2.55 2.08; H3 1.66 -3.58 1.74; H4 2.38 -1.94 1.73; H5 1.53 -2.60 3.18; N6 0.22 -2.05 1.59; C7 -0.80 -2.95 2.15; H8 -0.60 -3.99 1.82; H9 -0.76 -2.92 3.25; H10 -1.81 -2.68 1.82; C11 -3.08 -0.05 2.57; H12 -3.12 0.14 3.66; H13 -4.07 0.22 2.16; H14 -2.91 -1.12 2.43; N15 -2.04 0.76 1.91; C16 -2.32 2.19 2.14; H17 -3.37 2.41 1.88; H18 -1.68 2.83 1.52; H19 -2.16 2.47 3.19; C20 0.99 -0.49 4.55; H21 0.67 -1.38 5.12; H22 1.44 0.23 5.26; H23 1.78 -0.78 3.85; N24 -0.16 0.12 3.86; C25 -0.98 0.76 4.88; H26 -0.38 1.51 5.43; H27 -1.32 0.01 5.62; H28 -1.85 1.26 4.47; C29 0.82 3.44 2.26; H30 0.10 3.91 1.59; H31 1.66 4.14 2.42; H32 0.34 3.25 3.24; N33 1.35 2.17 1.70; C34 2.40 1.70 2.65; H35 3.24 2.41 2.66; H36 1.97 1.67 3.66; H37 2.79 0.72 2.37; Mo(s) 0.48 -1.57 -0.76; Mo(s) -1.66 0.30 -0.14; Mo(s) 0.65 1.53 -0.31; O(l) 1.51 -0.17 0.50; O(l) -3.15 -2.97 0.23; O(l) 3.98 3.77 1.12"}}, "notes": ["On the clean face's lowest proposed path DFT found no saddle, as it only falls towards the products, so there is no top to compare.", "Some of the clean face's values are from a cell of another width."], "doubts": ["Some of these results are doubtful; see the notes after them."], "notes_on_the_results": {"doubts": ["In rev-vdW-DF2 1 of 4 starts of Mo(N(CH3)2)4* on the clean face didn't stay as they were. The lowest of those became Mo(N(CH3)2)2* + 2 N(CH3)2*, 1.67 eV below the given state, which may be short-lived."]}, "run_times": ["a search for a fragment's layers with the learned potential PET-MAD (139 atoms): 3,742 s on 16 vCPUs (AMD EPYC).", "anneals by molecular dynamics, and relaxations with a learned potential, and not DFT (121 atoms): 157 s on one shared H100.", "relaxations with a learned potential, and not DFT (121 atoms): 2 s on one shared H100.", "rev-vdW-DF2 relaxation of a slab in our DFT code, 4 runs (121 atoms): 163 to 266 s each on 16 vCPUs (AMD EPYC, Intel Xeon).", "rev-vdW-DF2 single point on a slab in our DFT code, with a search for lower electronic states, 4 runs (121 to 158 atoms): 74 to 1,057 s each on 16 vCPUs (AMD EPYC, Intel Xeon).", "a search for a fragment's poses with the learned potential PET-MAD (136 atoms): 3,778 s on 16 vCPUs (Intel Xeon).", "a search for a step's saddles with the learned potential PET-MAD, 2 runs (136 to 158 atoms): 1,074 to 6,019 s each on 16 vCPUs (AMD EPYC, Intel Xeon).", "a search for a fragment's poses among spectators with the learned potential PET-MAD (158 atoms): 3,699 s on 16 vCPUs (AMD EPYC).", "rev-vdW-DF2 search for a saddle and its ends in our DFT code, with the learned potential PET-MAD choosing the steps (158 atoms): 5,628 s on 16 vCPUs (Intel Xeon).", "r²SCAN+rVV10 single point on a slab in our DFT code, with a search for lower electronic states, 2 runs (121 to 158 atoms): 249 to 454 s each on 16 vCPUs (AMD EPYC).", "optB88-vdW single point on a slab in our DFT code, with a search for lower electronic states, 2 runs (121 to 158 atoms): 128 to 291 s each on 16 vCPUs (Intel Xeon).", "RPBE single point on a slab in our DFT code, with a search for lower electronic states, 2 runs (121 to 158 atoms): 77 to 81 s each on 16 vCPUs (AMD EPYC).", "rev-vdW-DF2 force constants of an adsorbate by finite differences in our DFT code, 7 runs (158 atoms): 1,471 to 4,165 s each on 16 vCPUs (AMD EPYC, Intel Xeon)."]}